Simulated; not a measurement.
{"material": "amorphous Hf₀.₆Ta₀.₄O₂.₂ on 4H-SiC", "family": "amorphous insulators on GaN and silicon carbide", "design": {"channel": "4H-SiC", "host": "Hf", "guest": "Ta", "share": 0.4, "nitrogen": 0}, "what": "one periodic stack of amorphous Hf₀.₆Ta₀.₄O₂.₂ and 4H-SiC(0001), with two interfaces", "formula": "Hf18Ta12C120H24O78Si120", "method": "Quenched from the melt with the learned potential PET-MAD, and partly relaxed in r²SCAN with the channel's inner planes held. The barriers use this stack's line-up, HSE06 edges for the channel, and dielectric-dependent PBE0 edges for the vibrating glass. The channel is two mirrored halves, whose backs are capped with hydrogen and face each other across a gap.", "check_against_measurements": {"summary": "Barriers for holes were compared with 18 photoemission values from three groups, mostly of simple oxides on GaN. A change of insulator within one group's values was 0.63 eV off, against 1.03 eV for predicting no change, but among the metal oxides alone it was hardly better than predicting no change. Barriers for electrons failed the same check (1.6 eV off, no better than no change), and oxynitrides, the interface's own dipole and the other properties are unchecked.", "properties": {"barrier for holes": {"bar": "missed, with an error in a change of 0.63 eV, where 0.5 was allowed and predicting no change gives 1.03", "least_change_taken_as_resolved": "0.65 eV"}}, "failed": {"barrier for electrons": "an error in a change of 1.63 eV, against a bar of 0.50 and 1.60 for predicting no change"}}, "known_limit": "Against 12 measured cases on GaN and SiC, ten of this method's conduction edges were within about 0.8 eV, as often high as low. MgO's was about 3 eV too low, and that of an oxide of Al and Ti 1.5 eV too high. So a change in the barrier for electrons between insulators was no better than predicting none.", "caveats": ["By our own rule, a cell is partly crystallised if its cations' strongest Bragg peak is over half a perfect crystal's. Glassy ones have 0.15 to 0.4 of it, and some lie between.", "The hybrid's gaps of these glasses can miss those of real films by about 2 eV either way. Silica's is 9.9 eV against a measured 8.9 (Afanas'ev and Stesmans, 2000), and MgO's barriers on GaN are 2.3 eV for holes and 0.1 for electrons, against a measured 1.2 and 2.8 (Supardan and colleagues, 2019)."], "against_photoemission": "This very pair wasn't compared. In the check's HfO₂ on 4H-SiC, the insulator's conduction edge over the channel's valence edge is 0.23 eV above one group's measured value, and the barrier for holes is 0.57 eV above one group's measured value. This design may miss by another amount.", "quench_ps": 13.8, "partly_crystallised": false, "strongest_bragg_peak_of_the_cations": 0.25, "barriers_ev": {"electrons": 0.649, "holes": 2.124}, "r2scan_gap_at_one_k_point_ev": 2.83, "largest_force_left_ev_angstrom": 0.106, "structure_from_learned_potential": {"lattice_angstrom": [[9.228, 5.328, 0.0], [-9.228, 5.328, 0.0], [0.0, 0.0, 44.703]], "sites_fractional": [["Si", 0.0059, 0.5051, 0.6133], ["Si", 0.1649, 0.839, 0.6112], ["Si", 0.001, 0.0039, 0.6125], ["Si", 0.1663, 0.3329, 0.6129], ["Si", 0.3359, 0.6699, 0.6114], ["Si", 0.3339, 0.1694, 0.6125], ["Si", 0.495, 0.4972, 0.6147], ["Si", 0.6646, 0.8405, 0.6158], ["Si", 0.4963, 0.9992, 0.6129], ["Si", 0.6659, 0.3348, 0.6125], ["Si", 0.8324, 0.671, 0.6136], ["Si", 0.8361, 0.1729, 0.615], ["C", 0.1679, 0.6718, 0.5984], ["C", 0.3325, 0.0032, 0.5985], ["C", 0.167, 0.1683, 0.5985], ["C", 0.3322, 0.5001, 0.5991], ["C", 0.5011, 0.836, 0.5983], ["C", 0.5002, 0.3357, 0.5987], ["C", 0.6634, 0.6688, 0.6016], ["C", 0.8334, 0.0042, 0.6004], ["C", 0.6671, 0.1675, 0.5998], ["C", 0.8359, 0.5042, 0.6004], ["C", 0.9971, 0.8356, 0.5983], ["C", 0.0014, 0.3368, 0.5993], ["Si", 0.1667, 0.6673, 0.5564], ["Si", 0.3334, 0.0006, 0.5565], ["Si", 0.1666, 0.1669, 0.5565], ["Si", 0.3333, 0.4997, 0.5568], ["Si", 0.5008, 0.8339, 0.5566], ["Si", 0.4999, 0.3338, 0.5567], ["Si", 0.6656, 0.6671, 0.5579], ["Si", 0.8329, 0.0008, 0.5575], ["Si", 0.6669, 0.1665, 0.5572], ["Si", 0.834, 0.501, 0.5572], ["Si", 0.9991, 0.8335, 0.5564], ["Si", 0.0001, 0.3337, 0.557], ["C", 0.1667, 0.5, 0.5427], ["C", 0.3333, 0.8333, 0.5427], ["C", 0.1667, 1.0, 0.5427], ["C", 0.3333, 0.3333, 0.5427], ["C", 0.5, 0.6667, 0.5427], ["C", 0.5, 0.1667, 0.5427], ["C", 0.6667, 0.5, 0.5427], ["C", 0.8333, 0.8333, 0.5427], ["C", 0.6667, 1.0, 0.5427], ["C", 0.8333, 0.3333, 0.5427], ["C", 0.0, 0.6667, 0.5427], ["C", 0.0, 0.1667, 0.5427], ["Si", 0.1667, 0.5, 0.5004], ["Si", 0.3333, 0.8333, 0.5004], ["Si", 0.1667, 1.0, 0.5004], ["Si", 0.3333, 0.3333, 0.5004], ["Si", 0.5, 0.6667, 0.5004], ["Si", 0.5, 0.1667, 0.5004], ["Si", 0.6667, 0.5, 0.5004], ["Si", 0.8333, 0.8333, 0.5004], ["Si", 0.6667, 1.0, 0.5004], ["Si", 0.8333, 0.3333, 0.5004], ["Si", 0.0, 0.6667, 0.5004], ["Si", 0.0, 0.1667, 0.5004], ["C", 0.1667, 0.6667, 0.4863], ["C", 0.3333, 0.0, 0.4863], ["C", 0.1667, 0.1667, 0.4863], ["C", 0.3333, 0.5, 0.4863], ["C", 0.5, 0.8333, 0.4863], ["C", 0.5, 0.3333, 0.4863], ["C", 0.6667, 0.6667, 0.4863], ["C", 0.8333, 0.0, 0.4863], ["C", 0.6667, 0.1667, 0.4863], ["C", 0.8333, 0.5, 0.4863], ["C", 0.0, 0.8333, 0.4863], ["C", 0.0, 0.3333, 0.4863], ["Si", 0.1667, 0.6667, 0.444], ["Si", 0.3333, 0.0, 0.444], ["Si", 0.1667, 0.1667, 0.444], ["Si", 0.3333, 0.5, 0.444], ["Si", 0.5, 0.8333, 0.444], ["Si", 0.5, 0.3333, 0.444], ["Si", 0.6667, 0.6667, 0.444], ["Si", 0.8333, 0.0, 0.444], ["Si", 0.6667, 0.1667, 0.444], ["Si", 0.8333, 0.5, 0.444], ["Si", 0.0, 0.8333, 0.444], ["Si", 0.0, 0.3333, 0.444], ["C", 1.0, 0.5, 0.4301], ["C", 0.1667, 0.8333, 0.4301], ["C", 0.0, 0.0, 0.4301], ["C", 0.1667, 0.3333, 0.4301], ["C", 0.3333, 0.6667, 0.4301], ["C", 0.3333, 0.1667, 0.4301], ["C", 0.5, 0.5, 0.4301], ["C", 0.6667, 0.8333, 0.4301], ["C", 0.5, 1.0, 0.4301], ["C", 0.6667, 0.3333, 0.4301], ["C", 0.8333, 0.6667, 0.4301], ["C", 0.8333, 0.1667, 0.4301], ["Si", 1.0, 0.5, 0.3877], ["Si", 0.1667, 0.8333, 0.3877], ["Si", 0.0, 0.0, 0.3877], ["Si", 0.1667, 0.3333, 0.3877], ["Si", 0.3333, 0.6667, 0.3877], ["Si", 0.3333, 0.1667, 0.3877], ["Si", 0.5, 0.5, 0.3877], ["Si", 0.6667, 0.8333, 0.3877], ["Si", 0.5, 1.0, 0.3877], ["Si", 0.6667, 0.3333, 0.3877], ["Si", 0.8333, 0.6667, 0.3877], ["Si", 0.8333, 0.1667, 0.3877], ["C", 0.1667, 0.6667, 0.3736], ["C", 0.3333, 0.0, 0.3736], ["C", 0.1667, 0.1667, 0.3736], ["C", 0.3333, 0.5, 0.3736], ["C", 0.5, 0.8333, 0.3736], ["C", 0.5, 0.3333, 0.3736], ["C", 0.6667, 0.6667, 0.3736], ["C", 0.8333, 0.0, 0.3736], ["C", 0.6667, 0.1667, 0.3736], ["C", 0.8333, 0.5, 0.3736], ["C", 0.0, 0.8333, 0.3736], ["C", 0.0, 0.3333, 0.3736], ["H", 0.1667, 0.6667, 0.3497], ["H", 0.3333, 0.0, 0.3497], ["H", 0.1667, 0.1667, 0.3497], ["H", 0.3333, 0.5, 0.3497], ["H", 0.5, 0.8333, 0.3497], ["H", 0.5, 0.3333, 0.3497], ["H", 0.6667, 0.6667, 0.3497], ["H", 0.8333, 0.0, 0.3497], ["H", 0.6667, 0.1667, 0.3497], ["H", 0.8333, 0.5, 0.3497], ["H", 0.0, 0.8333, 0.3497], ["H", 0.0, 0.3333, 0.3497], ["Si", 0.9991, 0.5041, 0.9986], ["Si", 0.165, 0.8369, 0.9997], ["Si", 0.9999, 0.0036, 0.0006], ["Si", 0.1692, 0.3389, 0.999], ["Si", 0.3316, 0.6723, 0.9988], ["Si", 0.332, 0.1695, 0.0003], ["Si", 0.4991, 0.5027, 0.0005], ["Si", 0.6662, 0.8366, 0.0005], ["Si", 0.4996, 0.0053, 0.0007], ["Si", 0.6678, 0.3366, 0.0005], ["Si", 0.8342, 0.6709, 0.001], ["Si", 0.8344, 0.1713, 0.9994], ["C", 0.1646, 0.6699, 0.0135], ["C", 0.3312, 0.0025, 0.0142], ["C", 0.1668, 0.1708, 0.0139], ["C", 0.334, 0.5059, 0.0136], ["C", 0.4987, 0.8368, 0.0136], ["C", 0.4997, 0.3352, 0.0141], ["C", 0.6659, 0.6691, 0.0144], ["C", 0.8339, 0.0045, 0.0142], ["C", 0.6684, 0.1705, 0.0142], ["C", 0.8338, 0.5025, 0.0141], ["C", 0.0005, 0.8374, 0.0144], ["C", 0.0012, 0.338, 0.0129], ["Si", 0.1661, 0.667, 0.0559], ["Si", 0.3326, 0.0002, 0.0564], ["Si", 0.1667, 0.1675, 0.0562], ["Si", 0.3334, 0.5012, 0.056], ["Si", 0.4995, 0.8336, 0.0561], ["Si", 0.4999, 0.3335, 0.0564], ["Si", 0.6663, 0.6669, 0.0564], ["Si", 0.8335, 0.0011, 0.0563], ["Si", 0.6673, 0.1673, 0.0564], ["Si", 0.8336, 0.5002, 0.0563], ["Si", 0.0003, 0.834, 0.0565], ["Si", 0.0003, 0.3343, 0.0557], ["C", 0.1667, 0.5, 0.0703], ["C", 0.3333, 0.8333, 0.0703], ["C", 0.1667, 1.0, 0.0703], ["C", 0.3333, 0.3333, 0.0703], ["C", 0.5, 0.6667, 0.0703], ["C", 0.5, 0.1667, 0.0703], ["C", 0.6667, 0.5, 0.0703], ["C", 0.8333, 0.8333, 0.0703], ["C", 0.6667, 1.0, 0.0703], ["C", 0.8333, 0.3333, 0.0703], ["C", 0.0, 0.6667, 0.0703], ["C", 0.0, 0.1667, 0.0703], ["Si", 0.1667, 0.5, 0.1126], ["Si", 0.3333, 0.8333, 0.1126], ["Si", 0.1667, 1.0, 0.1126], ["Si", 0.3333, 0.3333, 0.1126], ["Si", 0.5, 0.6667, 0.1126], ["Si", 0.5, 0.1667, 0.1126], ["Si", 0.6667, 0.5, 0.1126], ["Si", 0.8333, 0.8333, 0.1126], ["Si", 0.6667, 1.0, 0.1126], ["Si", 0.8333, 0.3333, 0.1126], ["Si", 0.0, 0.6667, 0.1126], ["Si", 0.0, 0.1667, 0.1126], ["C", 0.1667, 0.6667, 0.1268], ["C", 0.3333, 0.0, 0.1268], ["C", 0.1667, 0.1667, 0.1268], ["C", 0.3333, 0.5, 0.1268], ["C", 0.5, 0.8333, 0.1268], ["C", 0.5, 0.3333, 0.1268], ["C", 0.6667, 0.6667, 0.1268], ["C", 0.8333, 0.0, 0.1268], ["C", 0.6667, 0.1667, 0.1268], ["C", 0.8333, 0.5, 0.1268], ["C", 0.0, 0.8333, 0.1268], ["C", 0.0, 0.3333, 0.1268], ["Si", 0.1667, 0.6667, 0.169], ["Si", 0.3333, 0.0, 0.169], ["Si", 0.1667, 0.1667, 0.169], ["Si", 0.3333, 0.5, 0.169], ["Si", 0.5, 0.8333, 0.169], ["Si", 0.5, 0.3333, 0.169], ["Si", 0.6667, 0.6667, 0.169], ["Si", 0.8333, 0.0, 0.169], ["Si", 0.6667, 0.1667, 0.169], ["Si", 0.8333, 0.5, 0.169], ["Si", 0.0, 0.8333, 0.169], ["Si", 0.0, 0.3333, 0.169], ["C", 1.0, 0.5, 0.1829], ["C", 0.1667, 0.8333, 0.1829], ["C", 0.0, 0.0, 0.1829], ["C", 0.1667, 0.3333, 0.1829], ["C", 0.3333, 0.6667, 0.1829], ["C", 0.3333, 0.1667, 0.1829], ["C", 0.5, 0.5, 0.1829], ["C", 0.6667, 0.8333, 0.1829], ["C", 0.5, 1.0, 0.1829], ["C", 0.6667, 0.3333, 0.1829], ["C", 0.8333, 0.6667, 0.1829], ["C", 0.8333, 0.1667, 0.1829], ["Si", 1.0, 0.5, 0.2253], ["Si", 0.1667, 0.8333, 0.2253], ["Si", 0.0, 0.0, 0.2253], ["Si", 0.1667, 0.3333, 0.2253], ["Si", 0.3333, 0.6667, 0.2253], ["Si", 0.3333, 0.1667, 0.2253], ["Si", 0.5, 0.5, 0.2253], ["Si", 0.6667, 0.8333, 0.2253], ["Si", 0.5, 1.0, 0.2253], ["Si", 0.6667, 0.3333, 0.2253], ["Si", 0.8333, 0.6667, 0.2253], ["Si", 0.8333, 0.1667, 0.2253], ["C", 0.1667, 0.6667, 0.2394], ["C", 0.3333, 0.0, 0.2394], ["C", 0.1667, 0.1667, 0.2394], ["C", 0.3333, 0.5, 0.2394], ["C", 0.5, 0.8333, 0.2394], ["C", 0.5, 0.3333, 0.2394], ["C", 0.6667, 0.6667, 0.2394], ["C", 0.8333, 0.0, 0.2394], ["C", 0.6667, 0.1667, 0.2394], ["C", 0.8333, 0.5, 0.2394], ["C", 0.0, 0.8333, 0.2394], ["C", 0.0, 0.3333, 0.2394], ["H", 0.1667, 0.6667, 0.2633], ["H", 0.3333, 0.0, 0.2633], ["H", 0.1667, 0.1667, 0.2633], ["H", 0.3333, 0.5, 0.2633], ["H", 0.5, 0.8333, 0.2633], ["H", 0.5, 0.3333, 0.2633], ["H", 0.6667, 0.6667, 0.2633], ["H", 0.8333, 0.0, 0.2633], ["H", 0.6667, 0.1667, 0.2633], ["H", 0.8333, 0.5, 0.2633], ["H", 0.0, 0.8333, 0.2633], ["H", 0.0, 0.3333, 0.2633], ["O", 0.4965, 0.0258, 0.9647], ["O", 0.9385, 0.9444, 0.909], ["O", 0.654, 0.1776, 0.9145], ["Hf", 0.704, 0.387, 0.8675], ["Ta", 0.0979, 0.143, 0.7383], ["Ta", 0.9698, 0.8433, 0.6762], ["O", 0.0944, 0.7911, 0.9049], ["O", 0.0741, 0.621, 0.8591], ["Hf", 0.3256, 0.361, 0.9313], ["Hf", 0.7116, 0.0875, 0.8735], ["Ta", 0.7526, 0.8577, 0.749], ["O", 0.3906, 0.153, 0.8102], ["O", 0.1865, 0.1781, 0.9117], ["O", 0.0713, 0.8151, 0.8169], ["O", 0.9202, 0.023, 0.7611], ["O", 0.7949, 0.4584, 0.8269], ["O", 0.8328, 0.6682, 0.9648], ["O", 0.3346, 0.6748, 0.6477], ["O", 0.8391, 0.3118, 0.8747], ["Ta", 0.6088, 0.5063, 0.7414], ["Hf", 0.125, 0.9739, 0.9289], ["O", 0.1634, 0.013, 0.7598], ["O", 0.0332, 0.5153, 0.6503], ["Hf", 0.0302, 0.1255, 0.8759], ["Hf", 0.3197, 0.5942, 0.7267], ["Hf", 0.0118, 0.3284, 0.6808], ["O", 0.4818, 0.9875, 0.6487], ["O", 0.3177, 0.6798, 0.9624], ["O", 0.3588, 0.8967, 0.7915], ["O", 0.8374, 0.1734, 0.9622], ["O", 0.6483, 0.9227, 0.9049], ["O", 0.6515, 0.6588, 0.9126], ["Ta", 0.1302, 0.8296, 0.8599], ["Ta", 0.491, 0.1552, 0.9353], ["Hf", 0.8176, 0.9888, 0.936], ["O", 0.1629, 0.3186, 0.6499], ["O", 0.1104, 0.3395, 0.8646], ["O", 0.886, 0.8686, 0.7091], ["Ta", 0.3331, 0.3125, 0.6784], ["Hf", 0.504, 0.7352, 0.8173], ["O", 0.1585, 0.8373, 0.9623], ["O", 0.6735, 0.8444, 0.9645], ["O", 0.5038, 0.3357, 0.9183], ["O", 0.152, 0.8381, 0.6484], ["O", 0.9942, 0.3566, 0.8035], ["O", 0.6589, 0.1641, 0.7987], ["O", 0.3182, 0.7161, 0.8972], ["O", 0.9031, 0.17, 0.9084], ["O", 0.0517, 0.7437, 0.6986], ["Ta", 0.4789, 0.0448, 0.8219], ["O", 0.9977, 0.5077, 0.9614], ["O", 0.5798, 0.7001, 0.8531], ["O", 0.2614, 0.5933, 0.7674], ["O", 0.6608, 0.9054, 0.7204], ["O", 0.1991, 0.1393, 0.7028], ["O", 0.4469, 0.5336, 0.7989], ["Hf", 0.655, 0.3064, 0.6907], ["O", 0.3208, 0.9251, 0.8517], ["O", 0.8548, 0.0599, 0.8524], ["O", 0.8614, 0.3692, 0.7005], ["O", 0.9982, 0.0013, 0.9637], ["O", 0.8359, 0.4308, 0.7607], ["O", 0.9862, 0.1943, 0.7131], ["O", 0.2453, 0.2917, 0.8203], ["Hf", 0.6841, 0.5303, 0.937], ["O", 0.3335, 0.0269, 0.9144], ["O", 0.6588, 0.8601, 0.6519], ["O", 0.185, 0.346, 0.9629], ["Ta", 0.1838, 0.5339, 0.8721], ["O", 0.5489, 0.3807, 0.7739], ["O", 0.8416, 0.6908, 0.6511], ["O", 0.6355, 0.8307, 0.7823], ["O", 0.3307, 0.1779, 0.6491], ["O", 0.1191, 0.5437, 0.7068], ["Hf", 0.5206, 0.7095, 0.8935], ["O", 0.5795, 0.1734, 0.8564], ["O", 0.5357, 0.4052, 0.8485], ["O", 0.8542, 0.1938, 0.6516], ["O", 0.7615, 0.6796, 0.7573], ["O", 0.6632, 0.3385, 0.6486], ["O", 0.4885, 0.3484, 0.7068], ["O", 0.3303, 0.1684, 0.9631], ["Hf", 0.208, 0.4361, 0.7977], ["O", 0.0984, 0.9864, 0.8631], ["O", 0.4669, 0.4685, 0.651], ["O", 0.5867, 0.1094, 0.7016], ["Hf", 0.8727, 0.3367, 0.9249], ["O", 0.7494, 0.5194, 0.7123], ["O", 0.0753, 0.4891, 0.911], ["Hf", 0.196, 0.7012, 0.6724], ["Hf", 0.5669, 0.9314, 0.6833], ["O", 0.1997, 0.3114, 0.7601], ["O", 0.2899, 0.5987, 0.8331], ["Hf", 0.177, 0.6831, 0.933], ["O", 0.6685, 0.3384, 0.9634], ["O", 0.4984, 0.493, 0.9636], ["O", 0.3711, 0.7775, 0.7023], ["O", 0.5621, 0.9322, 0.8392], ["O", 0.007, 0.9971, 0.6495], ["O", 0.0763, 0.705, 0.7583], ["O", 0.7979, 0.4785, 0.9086], ["Hf", 0.9498, 0.5602, 0.7259], ["Ta", 0.4385, 0.3535, 0.8128], ["O", 0.3444, 0.499, 0.8994], ["Ta", 0.1715, 0.8673, 0.7809], ["Ta", 0.8202, 0.3507, 0.7976], ["O", 0.5114, 0.6044, 0.7319], ["O", 0.2613, 0.42, 0.6999]]}, "structure_after_r2scan": {"lattice_angstrom": [[9.228, 5.328, 0.0], [-9.228, 5.328, 0.0], [0.0, 0.0, 44.703]], "sites_fractional": [["Si", 0.0059, 0.5011, 0.6134], ["Si", 0.1658, 0.836, 0.6116], ["Si", 0.0013, 0.001, 0.612], ["Si", 0.1665, 0.3296, 0.6128], ["Si", 0.3368, 0.6684, 0.6117], ["Si", 0.3339, 0.1659, 0.6119], ["Si", 0.4948, 0.4936, 0.615], ["Si", 0.6655, 0.8371, 0.6152], ["Si", 0.498, 0.9974, 0.6131], ["Si", 0.6662, 0.3316, 0.6128], ["Si", 0.833, 0.6693, 0.6141], ["Si", 0.8365, 0.1696, 0.6147], ["C", 0.1681, 0.6691, 0.5987], ["C", 0.3332, 1.0, 0.5987], ["C", 0.1674, 0.1658, 0.5982], ["C", 0.3327, 0.4983, 0.5995], ["C", 0.5017, 0.834, 0.5983], ["C", 0.5009, 0.3332, 0.5988], ["C", 0.6637, 0.6655, 0.6018], ["C", 0.834, 0.0015, 0.6], ["C", 0.6676, 0.1656, 0.5997], ["C", 0.8361, 0.502, 0.6009], ["C", 0.9982, 0.8329, 0.5984], ["C", 0.0018, 0.3339, 0.5992], ["Si", 0.1668, 0.667, 0.5566], ["Si", 0.3334, 0.9999, 0.5565], ["Si", 0.1666, 0.1665, 0.5564], ["Si", 0.3334, 0.4995, 0.557], ["Si", 0.5008, 0.8336, 0.5567], ["Si", 0.5, 0.3335, 0.5568], ["Si", 0.6656, 0.6662, 0.5579], ["Si", 0.833, 0.0003, 0.5573], ["Si", 0.6669, 0.166, 0.5572], ["Si", 0.8341, 0.5006, 0.5574], ["Si", 0.9993, 0.8329, 0.5564], ["Si", 0.0002, 0.3333, 0.5569], ["C", 0.1667, 0.5, 0.5427], ["C", 0.3333, 0.8333, 0.5427], ["C", 0.1667, 1.0, 0.5427], ["C", 0.3333, 0.3333, 0.5427], ["C", 0.5, 0.6667, 0.5427], ["C", 0.5, 0.1667, 0.5427], ["C", 0.6667, 0.5, 0.5427], ["C", 0.8333, 0.8333, 0.5427], ["C", 0.6667, 1.0, 0.5427], ["C", 0.8333, 0.3333, 0.5427], ["C", 0.0, 0.6667, 0.5427], ["C", 0.0, 0.1667, 0.5427], ["Si", 0.1667, 0.5, 0.5004], ["Si", 0.3333, 0.8333, 0.5004], ["Si", 0.1667, 1.0, 0.5004], ["Si", 0.3333, 0.3333, 0.5004], ["Si", 0.5, 0.6667, 0.5004], ["Si", 0.5, 0.1667, 0.5004], ["Si", 0.6667, 0.5, 0.5004], ["Si", 0.8333, 0.8333, 0.5004], ["Si", 0.6667, 1.0, 0.5004], ["Si", 0.8333, 0.3333, 0.5004], ["Si", 0.0, 0.6667, 0.5004], ["Si", 0.0, 0.1667, 0.5004], ["C", 0.1667, 0.6667, 0.4863], ["C", 0.3333, 0.0, 0.4863], ["C", 0.1667, 0.1667, 0.4863], ["C", 0.3333, 0.5, 0.4863], ["C", 0.5, 0.8333, 0.4863], ["C", 0.5, 0.3333, 0.4863], ["C", 0.6667, 0.6667, 0.4863], ["C", 0.8333, 0.0, 0.4863], ["C", 0.6667, 0.1667, 0.4863], ["C", 0.8333, 0.5, 0.4863], ["C", 0.0, 0.8333, 0.4863], ["C", 0.0, 0.3333, 0.4863], ["Si", 0.1667, 0.6667, 0.444], ["Si", 0.3333, 0.0, 0.444], ["Si", 0.1667, 0.1667, 0.444], ["Si", 0.3333, 0.5, 0.444], ["Si", 0.5, 0.8333, 0.444], ["Si", 0.5, 0.3333, 0.444], ["Si", 0.6667, 0.6667, 0.444], ["Si", 0.8333, 0.0, 0.444], ["Si", 0.6667, 0.1667, 0.444], ["Si", 0.8333, 0.5, 0.444], ["Si", 0.0, 0.8333, 0.444], ["Si", 0.0, 0.3333, 0.444], ["C", 1.0, 0.5, 0.4301], ["C", 0.1667, 0.8333, 0.4301], ["C", 0.0, 0.0, 0.4301], ["C", 0.1667, 0.3333, 0.4301], ["C", 0.3333, 0.6667, 0.4301], ["C", 0.3333, 0.1667, 0.4301], ["C", 0.5, 0.5, 0.4301], ["C", 0.6667, 0.8333, 0.4301], ["C", 0.5, 1.0, 0.4301], ["C", 0.6667, 0.3333, 0.4301], ["C", 0.8333, 0.6667, 0.4301], ["C", 0.8333, 0.1667, 0.4301], ["Si", 1.0, 0.5, 0.3877], ["Si", 0.1667, 0.8333, 0.3877], ["Si", 0.0, 0.0, 0.3877], ["Si", 0.1667, 0.3333, 0.3877], ["Si", 0.3333, 0.6667, 0.3877], ["Si", 0.3333, 0.1667, 0.3877], ["Si", 0.5, 0.5, 0.3877], ["Si", 0.6667, 0.8333, 0.3877], ["Si", 0.5, 1.0, 0.3877], ["Si", 0.6667, 0.3333, 0.3877], ["Si", 0.8333, 0.6667, 0.3877], ["Si", 0.8333, 0.1667, 0.3877], ["C", 0.1667, 0.6667, 0.3736], ["C", 0.3333, 0.0, 0.3736], ["C", 0.1667, 0.1667, 0.3736], ["C", 0.3333, 0.5, 0.3736], ["C", 0.5, 0.8333, 0.3736], ["C", 0.5, 0.3333, 0.3736], ["C", 0.6667, 0.6667, 0.3736], ["C", 0.8333, 0.0, 0.3736], ["C", 0.6667, 0.1667, 0.3736], ["C", 0.8333, 0.5, 0.3736], ["C", 0.0, 0.8333, 0.3736], ["C", 0.0, 0.3333, 0.3736], ["H", 0.1667, 0.6667, 0.3497], ["H", 0.3333, 0.0, 0.3497], ["H", 0.1667, 0.1667, 0.3497], ["H", 0.3333, 0.5, 0.3497], ["H", 0.5, 0.8333, 0.3497], ["H", 0.5, 0.3333, 0.3497], ["H", 0.6667, 0.6667, 0.3497], ["H", 0.8333, 0.0, 0.3497], ["H", 0.6667, 0.1667, 0.3497], ["H", 0.8333, 0.5, 0.3497], ["H", 0.0, 0.8333, 0.3497], ["H", 0.0, 0.3333, 0.3497], ["Si", 0.998, 0.499, 0.9986], ["Si", 0.1642, 0.8317, 0.9996], ["Si", 0.9994, 0.9987, 0.0004], ["Si", 0.1686, 0.3343, 0.9988], ["Si", 0.331, 0.6675, 0.9988], ["Si", 0.3322, 0.1656, 0.0004], ["Si", 0.4987, 0.4981, 0.0002], ["Si", 0.665, 0.8319, 0.0002], ["Si", 0.4991, 0.0003, 0.001], ["Si", 0.6661, 0.3314, 0.0007], ["Si", 0.8332, 0.6665, 0.0008], ["Si", 0.8335, 0.1662, 0.9992], ["C", 0.164, 0.6655, 0.0134], ["C", 0.3308, 0.9985, 0.014], ["C", 0.1662, 0.1666, 0.0136], ["C", 0.3336, 0.5016, 0.0132], ["C", 0.4982, 0.8327, 0.0135], ["C", 0.4991, 0.3316, 0.0142], ["C", 0.6651, 0.6652, 0.0141], ["C", 0.8333, 0.0002, 0.0138], ["C", 0.6677, 0.1661, 0.0141], ["C", 0.8328, 0.4986, 0.0139], ["C", 0.9998, 0.8332, 0.0141], ["C", 0.0005, 0.3334, 0.0126], ["Si", 0.1659, 0.6662, 0.0559], ["Si", 0.3324, 0.9995, 0.0563], ["Si", 0.1665, 0.1667, 0.0561], ["Si", 0.3334, 0.5005, 0.0558], ["Si", 0.4993, 0.8328, 0.056], ["Si", 0.4998, 0.3329, 0.0564], ["Si", 0.666, 0.6662, 0.0563], ["Si", 0.8335, 0.0003, 0.0561], ["Si", 0.6673, 0.1666, 0.0563], ["Si", 0.8334, 0.4995, 0.0562], ["Si", 0.0001, 0.8333, 0.0563], ["Si", 0.0001, 0.3334, 0.0556], ["C", 0.1667, 0.5, 0.0703], ["C", 0.3333, 0.8333, 0.0703], ["C", 0.1667, 1.0, 0.0703], ["C", 0.3333, 0.3333, 0.0703], ["C", 0.5, 0.6667, 0.0703], ["C", 0.5, 0.1667, 0.0703], ["C", 0.6667, 0.5, 0.0703], ["C", 0.8333, 0.8333, 0.0703], ["C", 0.6667, 1.0, 0.0703], ["C", 0.8333, 0.3333, 0.0703], ["C", 0.0, 0.6667, 0.0703], ["C", 0.0, 0.1667, 0.0703], ["Si", 0.1667, 0.5, 0.1126], ["Si", 0.3333, 0.8333, 0.1126], ["Si", 0.1667, 1.0, 0.1126], ["Si", 0.3333, 0.3333, 0.1126], ["Si", 0.5, 0.6667, 0.1126], ["Si", 0.5, 0.1667, 0.1126], ["Si", 0.6667, 0.5, 0.1126], ["Si", 0.8333, 0.8333, 0.1126], ["Si", 0.6667, 1.0, 0.1126], ["Si", 0.8333, 0.3333, 0.1126], ["Si", 0.0, 0.6667, 0.1126], ["Si", 0.0, 0.1667, 0.1126], ["C", 0.1667, 0.6667, 0.1268], ["C", 0.3333, 0.0, 0.1268], ["C", 0.1667, 0.1667, 0.1268], ["C", 0.3333, 0.5, 0.1268], ["C", 0.5, 0.8333, 0.1268], ["C", 0.5, 0.3333, 0.1268], ["C", 0.6667, 0.6667, 0.1268], ["C", 0.8333, 0.0, 0.1268], ["C", 0.6667, 0.1667, 0.1268], ["C", 0.8333, 0.5, 0.1268], ["C", 0.0, 0.8333, 0.1268], ["C", 0.0, 0.3333, 0.1268], ["Si", 0.1667, 0.6667, 0.169], ["Si", 0.3333, 0.0, 0.169], ["Si", 0.1667, 0.1667, 0.169], ["Si", 0.3333, 0.5, 0.169], ["Si", 0.5, 0.8333, 0.169], ["Si", 0.5, 0.3333, 0.169], ["Si", 0.6667, 0.6667, 0.169], ["Si", 0.8333, 0.0, 0.169], ["Si", 0.6667, 0.1667, 0.169], ["Si", 0.8333, 0.5, 0.169], ["Si", 0.0, 0.8333, 0.169], ["Si", 0.0, 0.3333, 0.169], ["C", 1.0, 0.5, 0.1829], ["C", 0.1667, 0.8333, 0.1829], ["C", 0.0, 0.0, 0.1829], ["C", 0.1667, 0.3333, 0.1829], ["C", 0.3333, 0.6667, 0.1829], ["C", 0.3333, 0.1667, 0.1829], ["C", 0.5, 0.5, 0.1829], ["C", 0.6667, 0.8333, 0.1829], ["C", 0.5, 1.0, 0.1829], ["C", 0.6667, 0.3333, 0.1829], ["C", 0.8333, 0.6667, 0.1829], ["C", 0.8333, 0.1667, 0.1829], ["Si", 1.0, 0.5, 0.2253], ["Si", 0.1667, 0.8333, 0.2253], ["Si", 0.0, 0.0, 0.2253], ["Si", 0.1667, 0.3333, 0.2253], ["Si", 0.3333, 0.6667, 0.2253], ["Si", 0.3333, 0.1667, 0.2253], ["Si", 0.5, 0.5, 0.2253], ["Si", 0.6667, 0.8333, 0.2253], ["Si", 0.5, 1.0, 0.2253], ["Si", 0.6667, 0.3333, 0.2253], ["Si", 0.8333, 0.6667, 0.2253], ["Si", 0.8333, 0.1667, 0.2253], ["C", 0.1667, 0.6667, 0.2394], ["C", 0.3333, 0.0, 0.2394], ["C", 0.1667, 0.1667, 0.2394], ["C", 0.3333, 0.5, 0.2394], ["C", 0.5, 0.8333, 0.2394], ["C", 0.5, 0.3333, 0.2394], ["C", 0.6667, 0.6667, 0.2394], ["C", 0.8333, 0.0, 0.2394], ["C", 0.6667, 0.1667, 0.2394], ["C", 0.8333, 0.5, 0.2394], ["C", 0.0, 0.8333, 0.2394], ["C", 0.0, 0.3333, 0.2394], ["H", 0.1667, 0.6667, 0.2633], ["H", 0.3333, 0.0, 0.2633], ["H", 0.1667, 0.1667, 0.2633], ["H", 0.3333, 0.5, 0.2633], ["H", 0.5, 0.8333, 0.2633], ["H", 0.5, 0.3333, 0.2633], ["H", 0.6667, 0.6667, 0.2633], ["H", 0.8333, 0.0, 0.2633], ["H", 0.6667, 0.1667, 0.2633], ["H", 0.8333, 0.5, 0.2633], ["H", 0.0, 0.8333, 0.2633], ["H", 0.0, 0.3333, 0.2633], ["O", 0.4961, 0.0157, 0.9646], ["O", 0.9357, 0.9276, 0.9086], ["O", 0.651, 0.1678, 0.9134], ["Hf", 0.6856, 0.3545, 0.8701], ["Ta", 0.0801, 0.1078, 0.7366], ["Ta", 0.9808, 0.8446, 0.6759], ["O", 0.0951, 0.7757, 0.9049], ["O", 0.0724, 0.6028, 0.859], ["Hf", 0.3241, 0.3455, 0.9317], ["Hf", 0.7134, 0.0684, 0.8728], ["Ta", 0.7433, 0.8307, 0.7492], ["O", 0.3773, 0.1149, 0.8084], ["O", 0.1838, 0.1626, 0.9121], ["O", 0.0739, 0.7984, 0.8164], ["O", 0.9065, 0.9991, 0.7617], ["O", 0.7792, 0.4344, 0.8292], ["O", 0.8312, 0.6617, 0.9645], ["O", 0.3373, 0.6765, 0.6482], ["O", 0.834, 0.2933, 0.8737], ["Ta", 0.603, 0.4781, 0.7416], ["Hf", 0.1207, 0.9567, 0.9286], ["O", 0.1583, 0.9887, 0.7582], ["O", 0.0344, 0.5074, 0.6504], ["Hf", 0.0324, 0.1082, 0.8754], ["Hf", 0.3202, 0.5816, 0.7264], ["Hf", 0.012, 0.3152, 0.6811], ["O", 0.4864, 0.9859, 0.6491], ["O", 0.3173, 0.6714, 0.9623], ["O", 0.3626, 0.8703, 0.7907], ["O", 0.8359, 0.1644, 0.9617], ["O", 0.6484, 0.9059, 0.9041], ["O", 0.6519, 0.6424, 0.9116], ["Ta", 0.131, 0.8113, 0.8593], ["Ta", 0.4892, 0.1438, 0.9355], ["Hf", 0.8178, 0.9769, 0.9359], ["O", 0.1632, 0.3118, 0.6497], ["O", 0.1108, 0.3216, 0.8651], ["O", 0.9087, 0.8769, 0.7104], ["Ta", 0.3323, 0.3004, 0.6781], ["Hf", 0.49, 0.7025, 0.8167], ["O", 0.1574, 0.8277, 0.9622], ["O", 0.6708, 0.8365, 0.9641], ["O", 0.5051, 0.3242, 0.9169], ["O", 0.153, 0.8333, 0.6492], ["O", 0.9893, 0.3456, 0.804], ["O", 0.6585, 0.1475, 0.7983], ["O", 0.3158, 0.6978, 0.8971], ["O", 0.8996, 0.1535, 0.9075], ["O", 0.0415, 0.7236, 0.6983], ["Ta", 0.4813, 0.0194, 0.8208], ["O", 0.9963, 0.4993, 0.9612], ["O", 0.5686, 0.6716, 0.8527], ["O", 0.2613, 0.5644, 0.7673], ["O", 0.6513, 0.8624, 0.718], ["O", 0.1928, 0.1206, 0.7009], ["O", 0.4365, 0.499, 0.7996], ["Hf", 0.6556, 0.2863, 0.6905], ["O", 0.321, 0.9001, 0.8512], ["O", 0.8573, 0.0423, 0.8517], ["O", 0.8624, 0.3559, 0.7011], ["O", 0.9969, 0.9927, 0.9632], ["O", 0.832, 0.4257, 0.7626], ["O", 0.9784, 0.1748, 0.7123], ["O", 0.2302, 0.2553, 0.8199], ["Hf", 0.6853, 0.518, 0.9373], ["O", 0.3319, 0.0153, 0.9145], ["O", 0.6605, 0.8524, 0.6513], ["O", 0.1841, 0.3379, 0.9625], ["Ta", 0.1823, 0.5164, 0.8721], ["O", 0.5417, 0.351, 0.7742], ["O", 0.8448, 0.6925, 0.6517], ["O", 0.6201, 0.7985, 0.7812], ["O", 0.33, 0.1689, 0.6486], ["O", 0.1179, 0.53, 0.7073], ["Hf", 0.5193, 0.6917, 0.8932], ["O", 0.5731, 0.1433, 0.8561], ["O", 0.5154, 0.3633, 0.8488], ["O", 0.8547, 0.1884, 0.6512], ["O", 0.7599, 0.6584, 0.7557], ["O", 0.6631, 0.3307, 0.649], ["O", 0.4851, 0.325, 0.7063], ["O", 0.3345, 0.1654, 0.9629], ["Hf", 0.1965, 0.402, 0.7969], ["O", 0.1044, 0.9716, 0.8635], ["O", 0.4653, 0.4604, 0.6514], ["O", 0.599, 0.0926, 0.7027], ["Hf", 0.8723, 0.322, 0.9248], ["O", 0.7437, 0.4949, 0.7123], ["O", 0.0727, 0.4725, 0.9107], ["Hf", 0.1907, 0.6893, 0.6733], ["Hf", 0.5619, 0.9126, 0.6826], ["O", 0.1794, 0.2725, 0.76], ["O", 0.2792, 0.5717, 0.832], ["Hf", 0.1738, 0.6674, 0.9332], ["O", 0.6631, 0.3279, 0.9634], ["O", 0.4986, 0.4839, 0.9631], ["O", 0.3664, 0.7658, 0.7029], ["O", 0.5628, 0.9068, 0.8376], ["O", 0.0075, 0.9933, 0.6489], ["O", 0.0858, 0.6912, 0.7579], ["O", 0.7967, 0.4618, 0.9089], ["Hf", 0.9469, 0.5453, 0.7266], ["Ta", 0.424, 0.316, 0.8127], ["O", 0.3427, 0.4819, 0.8995], ["Ta", 0.1778, 0.8531, 0.7808], ["Ta", 0.8145, 0.3387, 0.799], ["O", 0.5014, 0.571, 0.7329], ["O", 0.257, 0.4041, 0.7004]]}, "definitions": "The barrier for holes is the channel's valence edge less the insulator's, and that for electrons is the insulator's conduction edge less the channel's. By our own rule, the glass's valence edge passes over one filled level for every 20 anions, which in oxides usually puts it 0.2 to 0.7 eV under the highest, and with nitrogen can put it further. Its conduction edge passes over up to as many empty levels that are spread over fewer than ten atoms.", "run_times": ["r²SCAN and HSE06 on the channel's crystal (8 atoms): 8 s on 16 vCPUs (Intel Xeon).", "melt, quench and vibrations of the glass with PET-MAD, 6 runs (96 atoms): 2,324 to 2,488 s each on 4 vCPUs (AMD EPYC).", "r²SCAN relaxation of the glass in the DFT code, 6 runs (96 atoms): 133 to 468 s each on 16 vCPUs (AMD EPYC, Intel Xeon).", "levels of the glass in the DFT code, once with HSE06 and twice with dielectric-dependent PBE0, 6 runs (96 atoms): 323 to 641 s each on 16 vCPUs (AMD EPYC, Intel Xeon).", "melt and quench of the insulator on the channel with PET-MAD, 10 runs (276 atoms): 741 to 1,582 s each on 16 vCPUs (AMD EPYC, Intel Xeon).", "r²SCAN relaxation of the stack in the DFT code, 10 runs (372 atoms): 220 to 579 s each on 16 vCPUs (AMD EPYC, Intel Xeon)."]}